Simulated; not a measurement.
{"formula": "Na2CaZnAs2", "space_group": "Pmc2_1", "property": "band gap", "method": {"name": "HSE06, without phonons or spin–orbit coupling, but for the values that name the coupling", "program": "dft", "known_error": "In our tests on 27 semiconductors to which it gave under 1 eV, HSE06 missed the measured gap by 0.2 eV on average."}, "notes": ["In our tests on 16 gaps under 4 eV, HSE06 with the coupling was 0.2 eV narrower than measured on average, and it can be 1 eV narrower in an ionic crystal."], "structure": {"cell": {"a": 4.299, "b": 8.375, "c": 7.299}, "sites": [["Na", "2a", 0, 0.1624, 0], ["Na", "2b", 0.5, 0.0844, 0.3259], ["Ca", "2a", 0, 0.4469, 0.3575], ["Zn", "2b", 0.5, 0.3176, 0.7004], ["As", "2a", 0, 0.1727, 0.6104], ["As", "2b", 0.5, 0.3846, 0.0696]], "relaxed_in": "r²SCAN", "starting_structure": "a calculated one from the Alexandria database"}, "values": {"band_gap_eV": 0.96, "gap_type": "direct", "valence_top_at": "Γ", "conduction_bottom_at": "Γ", "least_direct_gap_eV": 0.96, "band_gap_with_spin_orbit_eV": 0.89}, "ground_state": {"method": "r²SCAN", "program": "dft", "energy_above_hull_meV_per_atom": 0, "band_gap_eV": 0.73, "magnetic_order": "none"}, "notes_on_the_results": {"notes": ["The gap with spin–orbit coupling is HSE06's, less the 0.07 eV that the coupling takes from the gap in r²SCAN on this structure."]}, "run_times": {"this_property": ["HSE06 single point with band energies (12 atoms, 72 k-points, bands at 2 k-points): 22 s on 16 vCPUs (AMD EPYC).", "r²SCAN+SOC single point with band energies (12 atoms, 60 k-points, with a search for the band edges over many further k-points): 30 s on 16 vCPUs (AMD EPYC).", "Together these used 14 vCPU-minutes.", "Of these, the runs added for a study of the band edges with spin–orbit coupling (methods run: r²SCAN+SOC) used 8.0 vCPU-minutes.", "A calculation may also rest on runs that weren't added for it."]}}